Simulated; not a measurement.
{"material": "amorphous Zr₀.₇Nb₀.₃O₁.₃₁N₀.₅₆ on GaN", "family": "amorphous insulators on GaN and silicon carbide", "design": {"channel": "GaN", "host": "Zr", "guest": "Nb", "share": 0.3, "nitrogen": 0.3}, "what": "one cell of amorphous Zr₀.₇Nb₀.₃O₁.₃₁N₀.₅₆", "formula": "Nb11Zr26N21O48", "method": "Quenched from the melt with the learned potential PET-MAD, which also gave the vibrations, and relaxed with its cell in r²SCAN (our DFT code). The gap with vibrations is from one snapshot, so its difference from the gap at rest is noisy. A gap is at Γ. It passes over one filled level for every 20 anions, and up to as many empty ones that are spread over fewer than ten atoms. The optical permittivity is from r²SCAN in VASP.", "check_against_measurements": {"summary": "Barriers for holes were compared with 18 photoemission values from three groups, mostly of simple oxides on GaN. A change of insulator within one group's values was 0.63 eV off, against 1.03 eV for predicting no change, but among the metal oxides alone it was hardly better than predicting no change. Barriers for electrons failed the same check (1.6 eV off, no better than no change), and oxynitrides, the interface's own dipole and the other properties are unchecked.", "properties": {"barrier for holes": {"bar": "missed, with an error in a change of 0.63 eV, where 0.5 was allowed and predicting no change gives 1.03", "least_change_taken_as_resolved": "0.65 eV"}}, "failed": {"barrier for electrons": "an error in a change of 1.63 eV, against a bar of 0.50 and 1.60 for predicting no change"}}, "known_limit": "Against 12 measured cases on GaN and SiC, ten of this method's conduction edges were within about 0.8 eV, as often high as low. MgO's was about 3 eV too low, and that of an oxide of Al and Ti 1.5 eV too high. So a change in the barrier for electrons between insulators was no better than predicting none.", "caveats": ["By our own rule, a cell is partly crystallised if its cations' strongest Bragg peak is over half a perfect crystal's. Glassy ones have 0.15 to 0.4 of it, and some lie between.", "The hybrid's gaps of these glasses can miss those of real films by about 2 eV either way. Silica's is 9.9 eV against a measured 8.9 (Afanas'ev and Stesmans, 2000), and MgO's barriers on GaN are 2.3 eV for holes and 0.1 for electrons, against a measured 1.2 and 2.8 (Supardan and colleagues, 2019)."], "quench_ps": 14.1, "partly_crystallised": false, "density_g_cm3": 5.15, "optical_permittivity_zz": 5.656, "gap_ev": {"r2scan": 2.576, "hse06": 3.363, "dielectric_dependent_pbe0": 3.558, "dielectric_dependent_pbe0_with_vibrations": 3.547}, "cations": {"Nb": {"anions_around": 5.364, "median_bond_angstrom": 1.991}, "Zr": {"anions_around": 6.269, "median_bond_angstrom": 2.144}}, "largest_force_left_ev_angstrom": 0.041, "structure_from_learned_potential": {"lattice_angstrom": [[11.286, 0.0, 0.0], [0.0, 11.286, 0.0], [0.0, 0.0, 11.286]], "sites_fractional": [["Zr", 0.9274, 0.0103, 0.1804], ["Zr", 0.1818, 0.45, 0.2067], ["Nb", 0.9731, 0.3138, 0.0784], ["O", 0.1257, 0.384, 0.6862], ["N", 0.5759, 0.797, 0.9576], ["Zr", 0.3226, 0.9654, 0.7109], ["O", 0.6493, 0.3507, 0.6278], ["Zr", 0.2782, 0.5011, 0.7616], ["N", 0.0845, 0.5694, 0.5269], ["O", 0.7362, 0.9789, 0.7859], ["O", 0.9181, 0.954, 0.5999], ["Zr", 0.3593, 0.8583, 0.3665], ["N", 0.7185, 0.7031, 0.7679], ["Zr", 0.996, 0.5225, 0.6923], ["N", 0.2753, 0.1366, 0.0307], ["O", 0.9116, 0.9413, 0.3544], ["O", 0.8305, 0.699, 0.443], ["O", 0.1825, 0.0281, 0.5991], ["N", 0.3162, 0.5324, 0.5889], ["Zr", 0.4085, 0.1731, 0.4681], ["O", 0.4056, 0.6009, 0.8484], ["Nb", 0.386, 0.2042, 0.9231], ["N", 0.3221, 0.437, 0.3495], ["N", 0.8784, 0.2037, 0.2002], ["O", 0.6086, 0.2042, 0.2298], ["Zr", 0.747, 0.5245, 0.1699], ["Zr", 0.7142, 0.2022, 0.0819], ["Zr", 0.7118, 0.6456, 0.5736], ["O", 0.1123, 0.6165, 0.2304], ["Nb", 0.5342, 0.7101, 0.7847], ["Nb", 0.5342, 0.7509, 0.1124], ["N", 0.8598, 0.4567, 0.8011], ["N", 0.5329, 0.6468, 0.6285], ["N", 0.0591, 0.3945, 0.3767], ["N", 0.4951, 0.869, 0.7399], ["O", 0.8323, 0.2017, 0.7109], ["Nb", 0.9688, 0.2483, 0.3442], ["O", 0.7135, 0.9474, 0.2469], ["O", 0.5833, 0.0506, 0.056], ["Zr", 0.6862, 0.3688, 0.4566], ["Nb", 0.0014, 0.6613, 0.1064], ["O", 0.0518, 0.0986, 0.3088], ["N", 0.9935, 0.2066, 0.9606], ["O", 0.8444, 0.5002, 0.5573], ["Nb", 0.2171, 0.4191, 0.481], ["Nb", 0.144, 0.0769, 0.9252], ["O", 0.0053, 0.1613, 0.513], ["Zr", 0.1291, 0.1971, 0.6562], ["O", 0.5259, 0.7759, 0.4262], ["N", 0.3001, 0.6913, 0.4041], ["Zr", 0.451, 0.6015, 0.4692], ["O", 0.808, 0.4312, 0.3229], ["O", 0.4484, 0.8787, 0.1976], ["O", 0.2235, 0.7744, 0.6935], ["O", 0.8883, 0.6216, 0.2493], ["Zr", 0.5631, 0.0278, 0.2323], ["Zr", 0.8039, 0.7907, 0.2914], ["O", 0.7128, 0.1994, 0.8998], ["O", 0.0848, 0.0185, 0.0898], ["O", 0.5773, 0.4523, 0.1692], ["N", 0.2552, 0.2572, 0.5222], ["O", 0.6231, 0.5375, 0.4411], ["O", 0.5057, 0.2854, 0.025], ["Zr", 0.0945, 0.782, 0.8248], ["N", 0.6343, 0.4853, 0.895], ["Zr", 0.4561, 0.3358, 0.2306], ["Zr", 0.2064, 0.1171, 0.2025], ["N", 0.8508, 0.6125, 0.0278], ["O", 0.0979, 0.7305, 0.9944], ["O", 0.8138, 0.2369, 0.4389], ["O", 0.6603, 0.0567, 0.5317], ["O", 0.1295, 0.5866, 0.8048], ["Zr", 0.8714, 0.0887, 0.8612], ["O", 0.8196, 0.0478, 0.0356], ["Nb", 0.7741, 0.5806, 0.8817], ["Nb", 0.8463, 0.8408, 0.7136], ["O", 0.3581, 0.8802, 0.5453], ["Zr", 0.4697, 0.4733, 0.9867], ["N", 0.1085, 0.2766, 0.1877], ["Zr", 0.0689, 0.9825, 0.457], ["O", 0.0909, 0.8104, 0.4736], ["N", 0.6679, 0.6947, 0.197], ["O", 0.3657, 0.3748, 0.8599], ["Zr", 0.7225, 0.3379, 0.7842], ["O", 0.9418, 0.9007, 0.8469], ["O", 0.7983, 0.3696, 0.0678], ["Zr", 0.82, 0.1041, 0.5651], ["O", 0.4342, 0.0806, 0.6119], ["O", 0.3321, 0.4096, 0.1132], ["O", 0.2426, 0.1742, 0.8008], ["N", 0.4498, 0.078, 0.8443], ["O", 0.4773, 0.0108, 0.3942], ["O", 0.3658, 0.1775, 0.2733], ["N", 0.1991, 0.9353, 0.8608], ["Nb", 0.1955, 0.7009, 0.5376], ["O", 0.7133, 0.8298, 0.5847], ["O", 0.0329, 0.1001, 0.7761], ["Zr", 0.5868, 0.97, 0.8894], ["O", 0.5215, 0.3063, 0.4155], ["O", 0.4361, 0.6239, 0.0852], ["N", 0.9499, 0.7091, 0.7091], ["Zr", 0.5498, 0.9152, 0.5555], ["O", 0.0471, 0.4757, 0.0705], ["O", 0.9286, 0.8203, 0.1568], ["Zr", 0.9397, 0.5463, 0.4069], ["O", 0.2243, 0.9757, 0.3342]]}, "structure_after_r2scan": {"lattice_angstrom": [[11.128, -0.068, -0.141], [-0.068, 11.296, -0.125], [-0.141, -0.125, 11.432]], "sites_fractional": [["Zr", 0.9211, 0.0104, 0.1754], ["Zr", 0.1872, 0.4535, 0.2083], ["Nb", 0.9727, 0.313, 0.0827], ["O", 0.1246, 0.383, 0.6832], ["N", 0.5749, 0.7967, 0.9586], ["Zr", 0.3258, 0.9683, 0.7111], ["O", 0.6467, 0.3546, 0.6289], ["Zr", 0.2817, 0.4978, 0.7608], ["N", 0.0812, 0.5688, 0.5295], ["O", 0.7365, 0.9706, 0.7928], ["O", 0.9167, 0.9553, 0.6047], ["Zr", 0.3596, 0.8541, 0.3659], ["N", 0.7184, 0.7003, 0.7684], ["Zr", 0.9952, 0.5227, 0.6912], ["N", 0.275, 0.1358, 0.029], ["O", 0.9061, 0.9467, 0.3572], ["O", 0.8218, 0.698, 0.4408], ["O", 0.1833, 0.0283, 0.5982], ["N", 0.3129, 0.5313, 0.5884], ["Zr", 0.4095, 0.1694, 0.4694], ["O", 0.4094, 0.6001, 0.8476], ["Nb", 0.3862, 0.2016, 0.9234], ["N", 0.3255, 0.4387, 0.3543], ["N", 0.8746, 0.2046, 0.2016], ["O", 0.6096, 0.207, 0.2291], ["Zr", 0.7492, 0.5244, 0.1688], ["Zr", 0.7075, 0.2023, 0.0793], ["Zr", 0.7073, 0.6473, 0.574], ["O", 0.128, 0.6227, 0.2224], ["Nb", 0.5348, 0.7121, 0.7828], ["Nb", 0.5334, 0.7542, 0.111], ["N", 0.8582, 0.4574, 0.7982], ["N", 0.5282, 0.6455, 0.6283], ["N", 0.0565, 0.3979, 0.3739], ["N", 0.4979, 0.8705, 0.7403], ["O", 0.8264, 0.1981, 0.7091], ["Nb", 0.9721, 0.2465, 0.3428], ["O", 0.7123, 0.9474, 0.2381], ["O", 0.5749, 0.0516, 0.06], ["Zr", 0.6899, 0.3718, 0.4611], ["Nb", 0.0057, 0.6646, 0.1078], ["O", 0.0519, 0.096, 0.3031], ["N", 0.9877, 0.2066, 0.9635], ["O", 0.839, 0.5006, 0.5558], ["Nb", 0.2161, 0.4168, 0.4807], ["Nb", 0.1414, 0.0744, 0.9225], ["O", 0.0085, 0.158, 0.5083], ["Zr", 0.1328, 0.1956, 0.6559], ["O", 0.5266, 0.7752, 0.4263], ["N", 0.2949, 0.6905, 0.4084], ["Zr", 0.4442, 0.5961, 0.4679], ["O", 0.802, 0.4374, 0.3228], ["O", 0.446, 0.8766, 0.1995], ["O", 0.2266, 0.7794, 0.6944], ["O", 0.8967, 0.6262, 0.2508], ["Zr", 0.5603, 0.0305, 0.2346], ["Zr", 0.8051, 0.7921, 0.2923], ["O", 0.7078, 0.1964, 0.8968], ["O", 0.0807, 0.018, 0.0836], ["O", 0.5766, 0.4527, 0.1669], ["N", 0.2549, 0.2569, 0.5192], ["O", 0.6174, 0.5357, 0.4419], ["O", 0.5112, 0.2842, 0.0225], ["Zr", 0.0993, 0.7821, 0.8262], ["N", 0.6375, 0.4831, 0.8999], ["Zr", 0.4598, 0.3347, 0.2356], ["Zr", 0.2061, 0.1146, 0.1986], ["N", 0.8525, 0.6124, 0.0309], ["O", 0.0968, 0.7308, 0.993], ["O", 0.8168, 0.2405, 0.4377], ["O", 0.6628, 0.0535, 0.5271], ["O", 0.1347, 0.5882, 0.8009], ["Zr", 0.869, 0.0919, 0.8591], ["O", 0.8113, 0.0465, 0.0313], ["Nb", 0.7755, 0.5799, 0.8817], ["Nb", 0.8487, 0.8439, 0.715], ["O", 0.3578, 0.8815, 0.5437], ["Zr", 0.4726, 0.4724, 0.991], ["N", 0.1101, 0.2757, 0.1914], ["Zr", 0.0727, 0.981, 0.4507], ["O", 0.0858, 0.8088, 0.4731], ["N", 0.6695, 0.6947, 0.1934], ["O", 0.3645, 0.3741, 0.8652], ["Zr", 0.719, 0.3348, 0.7834], ["O", 0.9505, 0.9074, 0.8475], ["O", 0.7981, 0.3678, 0.069], ["Zr", 0.8243, 0.1044, 0.5587], ["O", 0.4395, 0.0825, 0.6124], ["O", 0.3353, 0.407, 0.1181], ["O", 0.2458, 0.1732, 0.7994], ["N", 0.4481, 0.0731, 0.8466], ["O", 0.477, 0.0087, 0.3945], ["O", 0.3703, 0.1732, 0.2699], ["N", 0.2052, 0.9374, 0.8613], ["Nb", 0.1934, 0.7021, 0.5402], ["O", 0.7139, 0.8298, 0.5897], ["O", 0.0327, 0.1075, 0.7755], ["Zr", 0.5891, 0.9695, 0.8958], ["O", 0.5243, 0.3011, 0.4172], ["O", 0.4343, 0.6249, 0.084], ["N", 0.9507, 0.71, 0.7113], ["Zr", 0.5496, 0.9144, 0.5571], ["O", 0.0453, 0.4746, 0.0762], ["O", 0.9321, 0.8236, 0.1608], ["Zr", 0.9341, 0.5494, 0.4085], ["O", 0.2248, 0.975, 0.3353]]}, "run_times": ["r²SCAN and HSE06 on the channel's crystal in our DFT code (4 atoms): 11 s on 16 vCPUs (Intel Xeon).", "melt, quench and vibrations of the glass with PET-MAD, 6 runs (106 atoms): 2,060 to 2,138 s each on 4 vCPUs (AMD EPYC).", "r²SCAN relaxation of the glass in our DFT code, 6 runs (106 atoms): 208 to 1,317 s each on 16 vCPUs (AMD EPYC, Intel Xeon).", "levels of the glass in our DFT code, once with HSE06 and twice with dielectric-dependent PBE0, 6 runs (106 atoms): 224 to 548 s each on 16 vCPUs (AMD EPYC, Intel Xeon).", "melt and quench of the insulator on the channel with PET-MAD, 10 runs (282 atoms): 804 to 4,902 s each on 16 vCPUs (AMD EPYC, Intel Xeon).", "r²SCAN relaxation of the stack in our DFT code, 10 runs (372 atoms): 302 to 937 s each on 16 vCPUs (AMD EPYC, Intel Xeon)."]}